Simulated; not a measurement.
{"material": "A free film of tetragonal (P4₂/nmc) HfO2 with (110) faces, 6 layers of cations thick, at +3% biaxial strain, bare", "series": ["A free film of tetragonal (P4₂/nmc) HfO2 with (110) faces, 6 layers of cations thick, bare. What changes is the strain.", "A free film of HfO2 with faces that come from the fluorite cube's {100}, 6 layers of cations thick, at +3% biaxial strain, bare. What changes is the phase and its face.", "A free film of a compound in the phase tetragonal (P4₂/nmc) with (110) faces, 6 layers of cations thick, at +3% biaxial strain, bare. What changes is the compound."], "method": "Plane-wave PAW DFT in VASP 6.6.1, with static nuclei and a 600 eV cutoff, on a neutral periodic film of Hf12O24 with 14 Å of vacuum and a dipole correction. It was cut from the crystal's r²SCAN+rVV10 structure (indexed on a cell of 3.565, 3.565 and 5.157 Å at 90.0°, 90.0° and 90.0°), with a face of 5.193 × 5.312 Å at 90.0°. Energies are on a 2×2 k-mesh that is shifted off Γ. Levels are on a 2×2 one with Γ, which can miss a band's edge, and so are HSE06's energies, as differences from r²SCAN+rVV10's. One-shot HSE06 is HSE06's energy and levels on r²SCAN+rVV10's orbitals, without self-consistency. There is no vibrational energy, substrate or electrode. The learned potential PET-MAD, with an electrostatic term of ours, relaxed 150 arrangements of a face on 1 cut between the layers of cations, with the inside held, and then 70 whole films. It also relaxed 27 starts made from the forms that like films take at another thickness or strain, in a smaller cell or in a like compound. With steps from PET-MAD, r²SCAN+rVV10 relaxed 9 structures, and this is the lowest that keeps the phase. The others ended -1.61, -1.70, -1.70, -1.75, -2.96, -2.99, -2.99 and -3.02 eV from it. One that only DFT keeps may have little or no barrier against leaving its phase. No larger cell was searched, and no other phase unless this film or a like one fell into it. It was held to the symmetry that it was cut with. The other functionals' values are single points on that structure and on its crystal's. By our own marks, a film keeps its phase if at most a twentieth of its middle layers' bonds break, as few are new, and as vectors they lie within 0.3 Å of the crystal's on average, and keep 40% of the differences between their lengths. A bond that moves by over 1.2 Å counts as broken.", "known_errors": ["r²SCAN+rVV10's bare surface energies, as means over Wulff shapes, against 17 measured on oxides, nearly all by calorimetry on powders: 28% off on average (our mark is 25%), and 7 are too large in size; the changes between them are 79% off (mark 50%), and 37 of 49 go the right way. This missed our marks. The measurements disagree too: monoclinic ZrO2 has 3.45 J/m² by its heat of solution (Radha et al., 2009), and 1.93 by that of adsorbing water (Drazin and Castro, 2015).", "r²SCAN+rVV10's shifts of the outer atoms, against 18 from diffraction on TiO2, Al2O3, MgO and ZnO: 64% off on average (our mark is 40%), and 12 are too large in size; 16 of 18 have the right sign. This missed our marks.", "The crystals' ionisation energies in HSE06, one-shot or self-consistent, against 9 from photoemission on oxides and GaN: 7% off on average (our mark is 10%), and 3 are too large in size; the changes between them are 71% off (mark 50%), and 24 of 27 go the right way. This missed our marks.", "A search with twice the effort, from another seed, found a lower form, by over 0.02 J/m², in 0 of 40 bare films that keep their phase. The largest gain was 0.00 J/m², or 0% of their mean surface energy.", "The records give the forms so found, but a film with no such start may have missed as much.", "In PBEsol, Quantum ESPRESSO's energies for each area differ from VASP's by 1.1% on average, in 82 of our bare films.", "On average over the 348 of our bare HfO2 films that had both, one-shot HSE06 differs from self-consistent HSE06 by 0.3% in the energy for each area, +0.05 eV (+0.6%) in the ionisation energy and +0.13 eV (+2.5%) in the gap.", "Another code, our DFT code, with its own PAW files, puts the polar, antipolar and tetragonal crystals' r²SCAN+rVV10 energies over the monoclinic's within 2.1 meV per cation of VASP's, and within 3.5%."], "thickness_at_the_crystal's_density_nm": 1.49, "r²SCAN+rVV10_phase": "Of the 48 bonds that its middle has as cut, it has broken 0, and it has made 0 new. As vectors they lie 0.16 Å from the crystal's, and have 100% of the differences between their lengths. The coordination there is 5.9. So it keeps its phase, but only while its symmetry is held. Without its symmetry, the lowest film that was found lies 3.02 eV a cell (252 meV per cation) lower in r²SCAN+rVV10, at the same lattice. Of the 48 bonds that that one's middle has as cut, it has broken 12, and it has made 0 new. As vectors they lie 0.78 Å from the crystal's, and have 0% of the differences between their lengths. The coordination there is 5.8. So it has left its phase, as it was cut. Of the compound's crystals that we calculated, each turned and strained to fit, the nearest to its middle is tetragonal (P4₂/nmc), with the atoms a root-mean-square 0.45 Å off, and the next is polar orthorhombic (Pmn2₁), at 0.48 Å. That is no close fit.", "energies": {"about": "The film's energy over that of its crystal under the same strain, for the area of its two faces, so it's their mean.", "surface_energy_J_per_m2": {"r²SCAN+rVV10": 2.465, "r²SCAN": 2.202, "PBEsol": 2.105, "LDA": 2.405, "one-shot HSE06": 2.076, "HSE06": 2.073, "spread_as_percent_of_the_main_value": 16}, "the_compound's_usual_phase": "monoclinic (P2₁/c)", "the_film's_energy_over_that_phase's_crystal_meV_per_cation": {"r²SCAN+rVV10": 912.0, "r²SCAN": 839.4, "PBEsol": 813.5, "LDA": 929.1, "one-shot HSE06": 819.8, "HSE06": 818.5}, "its_own_crystal's_part_of_that_meV_per_cation": {"r²SCAN+rVV10": 204.8, "r²SCAN": 207.4, "PBEsol": 209.5, "LDA": 238.9, "one-shot HSE06": 224.0, "HSE06": 223.6}}, "r²SCAN+rVV10_stress": {"about": "The film's stress beyond its crystal's, as the mean of its two faces. It's positive where a face would shrink, and x is along the cell's first axis.", "surface_stress_N_per_m": {"xx": 3.59, "yy": 7.08, "xy": 0.01}, "the_crystal's_own_GPa": {"xx": 14.14, "yy": 9.07, "xy": 0.0}}, "levels_eV": {"the_top's_vacuum_over_the_bottom's": {"r²SCAN+rVV10": 0.0, "r²SCAN": 0.0, "PBEsol": 0.0, "LDA": 0.0, "HSE06": 0.0}, "about_the_edges": "Against the vacuum beside each face. The film's own edges are its last filled and first empty levels, wherever in the film they lie. The crystal's edges are those of the bulk, placed by the mean potential at the middle layers' cations, so they leave out surface states and confinement.", "the_film's_own_edges": {"r²SCAN+rVV10": {"top": {"ionisation_energy": 7.09, "electron_affinity": 3.45}, "bottom": {"ionisation_energy": 7.09, "electron_affinity": 3.45}, "gap": 3.64}, "one-shot HSE06": {"top": {"ionisation_energy": 7.86, "electron_affinity": 2.95}, "bottom": {"ionisation_energy": 7.86, "electron_affinity": 2.95}, "gap": 4.91}, "HSE06": {"top": {"ionisation_energy": 7.8, "electron_affinity": 3.03}, "bottom": {"ionisation_energy": 7.8, "electron_affinity": 3.03}, "gap": 4.77}}, "the_crystal's_edges": {"r²SCAN+rVV10": {"top": {"ionisation_energy": 7.98, "electron_affinity": 2.93}, "bottom": {"ionisation_energy": 7.98, "electron_affinity": 2.93}, "gap": 5.05}, "one-shot HSE06": {"top": {"ionisation_energy": 8.68, "electron_affinity": 2.44}, "bottom": {"ionisation_energy": 8.68, "electron_affinity": 2.44}, "gap": 6.24}, "HSE06": {"top": {"ionisation_energy": 8.67, "electron_affinity": 2.55}, "bottom": {"ionisation_energy": 8.67, "electron_affinity": 2.55}, "gap": 6.12}}}, "r²SCAN+rVV10_structure": {"about": "Coordinations are Hoppe's effective ones, with their weighted bond lengths. An anion's charge is Bader's, with its hydrogens'. A face's anions are those down to 1.2 Å under its outer layer of cations.", "space_group_within_0.05_A": "P222_1", "its_cut_leaves_two_like_faces": true, "the_crystal": {"coordination": 6.0, "bond_A": 2.133, "bader_charge_e": 2.66, "anions": ["8 O on 4 cations at 2.25 Å, -1.33 e"]}, "layers_of_cations_from_the_top": {"coordination": [5.0, 5.9, 5.9, 5.9, 5.9, 5.0], "bond_A": [2.096, 2.149, 2.137, 2.137, 2.149, 2.096], "bader_charge_e": [2.61, 2.67, 2.66, 2.66, 2.67, 2.61]}, "spacings_between_them_A": [2.542, 2.518, 2.505, 2.518, 2.542], "their_changes_from_the_crystal's_percent": [2.1, 1.1, 0.6, 1.1, 2.1], "each_face's_anions_and_any_foreign_ones_inside": {"top": ["2 O on 2 cations at 2.06 Å, -1.28 e", "2 O on 4 cations at 2.27 Å, -1.35 e"], "bottom": ["2 O on 2 cations at 2.06 Å, -1.28 e", "2 O on 4 cations at 2.27 Å, -1.35 e"]}, "cell_A": [[5.193, 0.0, 0.0], [0.0, 5.312, 0.0], [0.0, 0.0, 28.4]], "fractional_positions": {"O": "0.7521 0.7449 0.7538; 0.2479 0.2551 0.7538; 0.2468 0.7763 0.6898; 0.7532 0.2237 0.6898; 0.2761 0.2900 0.6656; 0.7239 0.7100 0.6656; 0.7448 0.2998 0.5942; 0.2552 0.7002 0.5942; 0.7358 0.8175 0.5818; 0.2642 0.1825 0.5818; 0.2500 0.3267 0.5000; 0.2500 0.8050 0.5000; 0.7500 0.1950 0.5000; 0.7500 0.6733 0.5000; 0.7642 0.8175 0.4182; 0.2358 0.1825 0.4182; 0.7552 0.2998 0.4058; 0.2448 0.7002 0.4058; 0.2240 0.2900 0.3344; 0.7761 0.7100 0.3344; 0.2532 0.7763 0.3102; 0.7468 0.2237 0.3102; 0.7479 0.7449 0.2462; 0.2521 0.2551 0.2462", "Hf": "0.0000 0.0000 0.7257; 0.5000 0.5000 0.7188; 0.0000 0.5000 0.6338; 0.5000 0.0000 0.6317; 0.5000 0.5000 0.5463; 0.0000 0.0000 0.5419; 0.5000 0.0000 0.4581; 0.0000 0.5000 0.4537; 0.0000 0.0000 0.3683; 0.5000 0.5000 0.3662; 0.0000 0.5000 0.2812; 0.5000 0.0000 0.2743"}}, "run_times": ["a crystal's r²SCAN+rVV10 relaxation in VASP, with steps from PET-MAD, 6 runs (12 atoms): 264 to 519 s each on 8 vCPUs (AMD EPYC).", "a crystal's r²SCAN+rVV10 relaxation in VASP, with steps from PET-MAD, 4 runs (12 to 24 atoms): 415 to 538 s each on 16 vCPUs (AMD EPYC, Intel Xeon).", "a search of the faces with the learned potential PET-MAD, 2 runs (36 atoms): 255 to 614 s each on 16 vCPUs (AMD EPYC).", "a film's r²SCAN+rVV10 relaxation in VASP, with steps from PET-MAD, 16 runs (36 atoms): 483 to 2,207 s each on 16 vCPUs (AMD EPYC, Intel Xeon).", "relaxations with the learned potential PET-MAD, 4 runs (36 atoms): 54 to 121 s each on 8 vCPUs (AMD EPYC, Intel Xeon).", "a film's single points in VASP, in r²SCAN+rVV10, r²SCAN, PBEsol and the LDA, with Bader's charges by critic2 (36 atoms): 507 s on 16 vCPUs (Intel Xeon).", "a film's one-shot HSE06 single point in VASP, after one in r²SCAN+rVV10 (36 atoms): 585 s on 16 vCPUs (AMD EPYC).", "a film's HSE06 single point in VASP, after one in r²SCAN+rVV10 (36 atoms): 1,689 s on 32 vCPUs (AMD EPYC).", "a crystal's single points in VASP, in r²SCAN+rVV10, r²SCAN, PBEsol and the LDA, with Bader's charges by critic2, 3 runs (12 atoms): 141 to 288 s each on 8 vCPUs (AMD EPYC).", "a crystal's one-shot HSE06 single point in VASP, after one in r²SCAN+rVV10, 4 runs (12 atoms): 87 to 157 s each on 8 vCPUs (AMD EPYC).", "a crystal's HSE06 single point in VASP, after one in r²SCAN+rVV10, 2 runs (12 atoms): 391 to 754 s each on 16 vCPUs (AMD EPYC, Intel Xeon).", "a crystal's HSE06 single point in VASP, after one in r²SCAN+rVV10, 2 runs (12 atoms): 583 to 947 s each on 32 vCPUs (AMD EPYC).", "a crystal's single points in VASP, in r²SCAN+rVV10, r²SCAN, PBEsol and the LDA, with Bader's charges by critic2 (12 atoms): 176 s on 16 vCPUs (AMD EPYC)."]}